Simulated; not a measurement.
{"formula": "TaVFe2", "space_group": "P4/mmm", "property": "magnetic ground state among collinear orders", "method": {"name": "r²SCAN", "program": "dft", "known_error": "On metals of V to Ni other than oxides and halides in our tests, it told rightly whether a magnet has a net moment or is an antiferromagnet in 82 of 96, made strong magnets' net moments 14% too large on average, and gave moments to 13 of 22 that have no magnetic order. Its competing phases and elements may have used any of our builds. Put on one zero, their energies agreed within 0.13 meV per atom in nine of ten, but about one magnetic run in fifty ended in another state."}, "notes": ["The moments are spins alone, and a site's is that within a sphere whose radius is about 0.4 of its atom's shortest bond.", "The values with spin–orbit coupling rest on a further run, with no atom moved and the spins started along c. All the others leave it out.", "The polarisation is averaged over about 0.1 eV.", "Moments that are too large can reverse the polarisation's sign, as they do in iron.", "r²SCAN puts the magnetic metals Cr, Fe and Co too low in energy beside many of their compounds, so one that has been made can seem unstable, most of all where that element is among its competing phases.", "In our tests r²SCAN made most magnetic metals' net moments too large, a few by over half. A weak moment can be several times too large, and even a large one may not be real."], "caution": "Some of these results are doubtful; see the notes after them.", "values": {"magnetic_order": "ferrimagnetic", "kind_of_order_is_decided_in_this_method": true, "net_moment_μB_per_formula_unit": 2.13, "magnetisation_T": 0.46, "site_moments_μB": {"Ta": -0.26, "V": -1.23, "Fe": 2.12}, "spin_polarisation_at_fermi_level_percent": 29, "with_spin_orbit": {"sizes_of_spin_moments_μB": {"Ta": 0.26, "V": 1.22, "Fe": 2.12}, "net_spin_moment_μB_per_formula_unit": 2.14}, "without_it_on_the_same_k_points": {"sizes_of_spin_moments_μB": {"Ta": 0.26, "V": 1.23, "Fe": 2.12}, "net_spin_moment_μB_per_formula_unit": 2.12}, "list_of_orders": [{"order": "the ground state's order (spins opposed in all of the Fe–V pairs at 2.53 Å, none of the Fe–Fe pairs at 2.82 Å, none at 2.97 Å and none at 3.33 Å)", "energy_meV_per_magnetic_atom": 0}, {"order": "spins opposed in all of the Fe–V pairs at 2.53 Å, none of the Fe–Fe pairs at 2.82 Å, none at 2.97 Å and all at 3.33 Å", "energy_meV_per_magnetic_atom": 22}, {"order": "spins opposed in none of the Fe–Fe pairs at 2.82 Å, half at 2.97 Å and none at 3.33 Å (no moment on V)", "energy_meV_per_magnetic_atom": 54}]}, "structure": {"cell": {"a": 2.969, "c": 6.128}, "sites": [["Ta", "1a", 0, 0, 0], ["V", "1b", 0, 0, 0.5], ["Fe", "2h", 0.5, 0.5, 0.2702]], "relaxed_in": "r²SCAN", "starting_structure": "a calculated one from the Alexandria database"}, "ground_state": {"method": "r²SCAN", "program": "dft", "energy_above_hull_meV_per_atom": 108}, "notes_on_the_results": {"notes": ["By their coarse meshes of k-points, the list's energies can be several meV off.", "Spins are opposed in all of the Fe–V pairs at 2.53 Å and in none of the Fe–Fe pairs at 2.82 Å.", "This is the lowest state found from 19 collinear starts. The list's distances and energies, per V or Fe atom, are from rougher runs with fewer k-points, on the structure relaxed from parallel spins. Some spins of a parallel start turned over by themselves, so there is no relaxed parallel state to compare with. The list leaves out further states, from +65 up."]}}